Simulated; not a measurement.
{"material": "amorphous SiO₂/largely crystalline HfO₂ with an oxide layer of 75% Al and 25% Ac", "family": "dipole layers between amorphous silica and largely crystalline hafnia", "design": {"dopant": "Ac", "codopant": "Al", "share": 75}, "added_cations_1e14_per_cm2": {"Ac": 1.81, "Al": 5.44}, "method": "Learned potentials made this structure. NEP89 quenched the two films, and PET-MAD relaxed them, and then, with every mass set to 25 u, melted the middle of the stack at 5000 K, held it at 3200 K for 4.5 ps, cooled it to 1400 K in 9 ps and then to 100 K, and relaxed it. r²SCAN at 500 eV (PAW, Γ point, dipole correction) then relaxed it for up to 12 steps, towards 0.12 eV/Å. Atoms tagged 0 stayed where the potentials put them, and those tagged 2 moved as one body. The undoped stacks' and crystalline oxides' values were calculated beforehand in the DFT code, with the same PAW files. A threshold shift is the vacuum step of a blank, which is the same stack with a layer of HfO₂, less this stack's.", "check_against_measurements": "This method missed its check: for six elements, differences between mean shifts were 0.32 V off, where 0.25 was allowed and predicting no change gives 0.44. That supports a large change's direction, and not its size. The other quantities are unchecked. No measured shift was compared for Ac. Measured with Al alone, in other stacks: +40 mV for each 10¹⁴/cm² (Suarez-Segovia et al., IEEE Electron Device Letters), and +0.12 V for 0.56 nm of its oxide (Zheng et al., IEEE Transactions on Electron Devices, 2022).", "limits": "There is no silicon channel, gate metal or fixed charge, and the layer was put at the interface by hand. The potentials have no explicit long-range electrostatics. PET-MAD's energies favour large dipoles more than r²SCAN's do, so it probably exaggerates differences between layers. The slab's free faces can set its gap. The melt's height is fixed by an assumed volume for each oxide, which the added thickness mostly repeats.", "note": "This is one small glass. Its step scatters from glass to glass by 0.6 to 1.2 V, depending on the layer, so only the mean of many is a prediction. A state's shares are as the DFT code divides it among the atoms, and another division would give other shares.", "zero_of_the_shifts": "The blank only adds HfO₂ to HfO₂, which should shift nothing, yet its vacuum step lies 0.26 ± 0.05 V from that of the stack with no layer, for an unknown cause. So the zero of these shifts is unsure by about that much, and those from the blank were mostly more negative than the measured ones. This layer's mean shift is negative from the blank and positive from the stack with no layer, so the calculation doesn't show which way it moves a threshold.", "threshold_shift_of_all_cells_V": {"mean": -0.082, "standard_error": 0.082, "cells": 128, "mean_from_the_stack_with_no_layer": 0.183}, "r2SCAN": {"vacuum_step_hafnia_less_silica_eV": -0.516, "slab_gap_eV": 3.987, "highest_filled_state_shares": {"O": 0.95, "Si": 0.0, "Hf": 0.05, "Ac": 0.0, "Al": 0.0}, "lowest_empty_state_shares": {"O": 0.46, "Si": 0.01, "Hf": 0.52, "Ac": 0.01, "Al": 0.01}, "threshold_shift_V": -0.984, "largest_force_left_eV_per_angstrom": 0.079, "dopants": {"Ac": {"effective_coordination_number": 5.68, "oxygen_bond_angstrom": 2.56, "share_of_its_oxygens_on_Si": 0.5, "share_of_its_oxygens_on_Hf": 0.5}, "Al": {"effective_coordination_number": 4.48, "oxygen_bond_angstrom": 1.826, "share_of_its_oxygens_on_Si": 0.45, "share_of_its_oxygens_on_Hf": 0.6}}, "Si_O_Si_bridges": 41, "oxygens_on_one_Si": 14, "O_O_bonds": 0}, "structure_from_the_learned_potentials": {"cell_angstrom": [10.5, 10.5, 29.0], "elements": "O Si O O O O Si O O O Si O O O Si O O Si O Si O Si O O O Si O Si Si O Si Si O O O O Si O O O O O Si O O O O O Si Si Si Si O O O O O O O O Si O O Si Si Si O O Si O Si O O Hf O Hf Hf Hf Hf O Hf O Hf Hf O O Hf O Hf O Hf O Hf O O Hf O O O Hf O Hf O O O O O O O O O O Hf O O O O O O O O O O O Hf Hf Hf O Hf O O Hf O O O O Hf O Hf O Hf O O O Ac Al O O O O Al O O Al O O Al O O Al O Ac O Al", "tags": "01010000100110100100010101110100001000111101111011010101101111101001001111221122122112121211222211111221222112212122211112221221111212111222212111111111111111111111", "positions_angstrom": [[2.121, 7.28, 5.367], [6.809, 8.603, 10.009], [10.264, 1.556, 8.102], [3.621, 2.234, 16.866], [2.691, 8.242, 7.857], [8.355, 8.876, 6.922], [4.831, 10.38, 6.251], [0.05, 10.174, 6.142], [5.882, 2.39, 15.373], [6.27, 8.581, 8.49], [0.687, 0.964, 6.879], [3.732, 7.7, 10.945], [1.3, 2.293, 10.125], [10.127, 7.461, 5.738], [2.491, 6.646, 11.01], [0.096, 8.623, 8.154], [5.405, 4.219, 6.517], [6.288, 5.579, 10.022], [1.073, 3.748, 7.707], [0.381, 2.865, 8.862], [3.674, 9.359, 5.673], [8.822, 4.432, 10.665], [3.021, 3.514, 5.844], [9.837, 8.104, 11.865], [0.8, 4.905, 5.384], [5.255, 2.282, 16.908], [7.142, 4.506, 13.79], [5.433, 1.612, 14.073], [0.868, 6.426, 5.951], [5.747, 2.482, 12.715], [1.425, 3.586, 6.132], [3.498, 0.993, 8.474], [4.831, 1.484, 5.777], [4.603, 10.494, 7.844], [8.295, 9.238, 10.127], [6.742, 6.724, 6.76], [9.913, 8.779, 6.692], [4.023, 2.496, 8.076], [3.06, 0.562, 9.999], [2.243, 6.688, 15.138], [8.751, 10.417, 12.432], [6.634, 7.064, 10.547], [6.857, 8.356, 7.004], [2.894, 5.154, 10.648], [7.779, 6.303, 15.975], [9.903, 3.807, 9.696], [5.804, 4.644, 11.321], [1.055, 6.288, 7.57], [1.364, 7.306, 13.889], [6.737, 3.777, 12.418], [1.317, 7.613, 8.46], [9.25, 6.856, 12.701], [0.813, 2.128, 5.729], [1.971, 6.586, 12.55], [2.126, 0.716, 7.621], [5.273, 7.774, 13.16], [0.306, 10.298, 10.658], [6.137, 9.443, 6.008], [7.724, 4.976, 9.612], [1.377, 7.27, 10.018], [4.65, 8.615, 11.871], [8.068, 3.319, 11.612], [1.434, 8.898, 13.835], [5.452, 5.758, 7.131], [9.442, 9.563, 11.269], [3.242, 7.932, 6.339], [4.287, 6.706, 6.524], [5.772, 9.383, 10.986], [4.372, 2.923, 6.533], [5.309, 5.519, 8.737], [1.595, 0.807, 10.805], [10.34, 6.631, 13.951], [4.701, 2.396, 19.554], [6.178, 6.277, 14.443], [2.593, 3.498, 21.612], [4.344, 4.912, 22.097], [1.312, 6.221, 18.442], [9.586, 2.403, 18.676], [4.343, 10.159, 22.111], [6.098, 6.024, 21.817], [5.152, 7.021, 19.676], [9.592, 3.494, 21.616], [0.843, 4.909, 22.097], [2.696, 9.025, 19.473], [8.632, 4.006, 17.791], [2.593, 0.772, 21.815], [9.426, 9.145, 19.339], [4.342, 8.785, 23.583], [10.142, 0.637, 16.024], [7.839, 3.536, 23.57], [3.715, 7.938, 16.539], [3.746, 9.452, 15.262], [9.594, 2.243, 23.199], [2.592, 8.746, 21.627], [4.34, 3.54, 23.568], [0.844, 10.158, 22.111], [7.525, 2.206, 19.457], [6.187, 8.295, 15.451], [8.741, 9.498, 15.32], [8.556, 6.07, 18.326], [4.32, 10.118, 20.007], [7.845, 4.91, 22.101], [0.843, 6.344, 23.628], [7.712, 10.009, 19.985], [4.344, 1.101, 23.628], [6.09, 3.5, 21.613], [6.091, 8.747, 21.628], [1.01, 2.383, 19.217], [8.891, 1.522, 14.768], [0.844, 1.1, 23.629], [0.846, 3.538, 23.568], [8.322, 8.188, 17.814], [2.594, 7.491, 23.207], [4.53, 5.025, 19.983], [7.849, 6.344, 23.631], [9.593, 0.767, 21.82], [6.095, 0.772, 21.817], [7.949, 4.999, 20.035], [4.605, 6.203, 15.956], [10.037, 7.167, 19.312], [10.381, 2.455, 16.742], [9.595, 6.022, 21.813], [9.591, 8.743, 21.626], [4.343, 6.345, 23.627], [6.278, 3.952, 19.369], [7.842, 10.157, 22.113], [6.094, 2.248, 23.198], [4.464, 5.047, 13.75], [2.629, 3.497, 19.363], [9.574, 0.363, 18.0], [2.013, 8.199, 17.624], [2.594, 2.248, 23.197], [1.178, 4.918, 19.953], [2.592, 6.024, 21.812], [3.811, 1.465, 14.155], [1.53, 0.806, 15.169], [6.021, 0.807, 19.462], [7.844, 1.098, 23.633], [9.595, 7.49, 23.207], [0.844, 8.785, 23.583], [6.095, 7.493, 23.208], [4.711, 8.35, 18.181], [7.839, 8.784, 23.584], [10.333, 5.803, 17.14], [3.257, 3.573, 12.23], [5.206, 9.222, 14.288], [7.811, 7.043, 13.348], [0.852, 9.75, 19.885], [5.811, 3.666, 17.476], [6.285, 0.188, 14.005], [2.647, 2.17, 15.447], [9.371, 5.544, 11.709], [1.958, 0.996, 12.362], [7.833, 8.148, 16.126], [2.548, 4.778, 17.79], [3.982, 9.763, 12.801], [3.33, 5.233, 15.131], [3.074, 7.108, 19.628], [2.336, 3.773, 14.782], [8.155, 0.101, 14.024], [6.422, 6.143, 18.548], [9.316, 4.316, 15.501], [5.837, 0.883, 17.504], [2.507, 10.344, 13.796]]}, "structure_after_r2SCAN": {"cell_angstrom": [10.5, 10.5, 29.0], "elements": "O Si O O O O Si O O O Si O O O Si O O Si O Si O Si O O O Si O Si Si O Si Si O O O O Si O O O O O Si O O O O O Si Si Si Si O O O O O O O O Si O O Si Si Si O O Si O Si O O Hf O Hf Hf Hf Hf O Hf O Hf Hf O O Hf O Hf O Hf O Hf O O Hf O O O Hf O Hf O O O O O O O O O O Hf O O O O O O O O O O O Hf Hf Hf O Hf O O Hf O O O O Hf O Hf O Hf O O O Ac Al O O O O Al O O Al O O Al O O Al O Ac O Al", "tags": "01010000100110100100010101110100001000111101111011010101101111101001001111221122122112121211222211111221222112212122211112221221111212111222212111111111111111111111", "positions_angstrom": [[2.121, 7.28, 5.367], [6.876, 8.688, 9.972], [10.264, 1.556, 8.102], [3.708, 2.516, 16.742], [2.691, 8.242, 7.857], [8.355, 8.876, 6.922], [4.831, 10.38, 6.251], [0.05, 10.174, 6.142], [5.945, 2.602, 15.178], [6.27, 8.581, 8.49], [0.687, 0.964, 6.879], [3.749, 7.89, 10.824], [1.331, 2.349, 10.09], [10.127, 7.461, 5.738], [2.583, 6.757, 10.941], [0.096, 8.623, 8.154], [5.405, 4.219, 6.517], [6.32, 5.691, 9.991], [1.073, 3.748, 7.707], [0.381, 2.865, 8.862], [3.674, 9.359, 5.673], [8.859, 4.546, 10.613], [3.021, 3.514, 5.844], [9.906, 8.237, 11.753], [0.8, 4.905, 5.384], [5.357, 2.56, 16.713], [7.182, 4.686, 13.72], [5.455, 1.799, 13.919], [0.868, 6.426, 5.951], [5.744, 2.671, 12.573], [1.425, 3.586, 6.132], [3.498, 0.993, 8.474], [4.831, 1.484, 5.777], [4.603, 10.494, 7.844], [8.36, 9.317, 10.003], [6.742, 6.724, 6.76], [9.913, 8.779, 6.692], [4.023, 2.496, 8.076], [3.091, 0.589, 9.995], [2.357, 6.895, 15.111], [8.794, 10.581, 12.245], [6.682, 7.166, 10.525], [6.857, 8.356, 7.004], [3.031, 5.301, 10.534], [7.89, 6.571, 15.857], [9.898, 3.833, 9.66], [5.835, 4.844, 11.321], [1.055, 6.288, 7.57], [1.511, 7.429, 13.814], [6.759, 3.948, 12.365], [1.317, 7.613, 8.46], [9.328, 7.004, 12.604], [0.813, 2.128, 5.729], [2.148, 6.633, 12.515], [2.126, 0.716, 7.621], [5.296, 7.92, 13.05], [0.376, 10.374, 10.55], [6.137, 9.443, 6.008], [7.76, 5.1, 9.562], [1.378, 7.317, 10.02], [4.689, 8.77, 11.755], [8.085, 3.464, 11.57], [1.571, 9.015, 13.686], [5.452, 5.758, 7.131], [9.504, 9.678, 11.14], [3.242, 7.932, 6.339], [4.287, 6.706, 6.524], [5.861, 9.515, 10.915], [4.372, 2.923, 6.533], [5.309, 5.519, 8.737], [1.642, 0.887, 10.787], [10.467, 6.78, 13.819], [4.892, 2.742, 19.274], [6.194, 6.436, 14.409], [2.776, 3.85, 21.305], [4.527, 5.265, 21.791], [1.459, 6.603, 18.112], [9.762, 2.733, 18.424], [4.526, 10.512, 21.804], [6.281, 6.377, 21.51], [5.311, 7.341, 19.397], [9.775, 3.847, 21.309], [1.026, 5.262, 21.791], [2.874, 9.389, 19.202], [8.766, 4.306, 17.547], [2.776, 1.125, 21.508], [9.609, 9.465, 19.083], [4.525, 9.138, 23.276], [10.201, 0.874, 15.814], [8.023, 3.889, 23.263], [3.868, 8.25, 16.354], [3.864, 9.745, 15.073], [9.777, 2.596, 22.893], [2.776, 9.098, 21.321], [4.523, 3.893, 23.262], [1.028, 10.51, 21.804], [7.7, 2.54, 19.177], [6.267, 8.54, 15.288], [8.818, 9.762, 15.112], [8.737, 6.383, 18.026], [4.481, 10.505, 19.724], [8.028, 5.262, 21.794], [1.026, 6.696, 23.322], [7.89, 10.347, 19.702], [4.527, 1.454, 23.321], [6.274, 3.852, 21.307], [6.274, 9.1, 21.321], [1.232, 2.753, 18.897], [8.99, 1.775, 14.521], [1.027, 1.452, 23.322], [1.029, 3.891, 23.261], [8.481, 8.504, 17.581], [2.777, 7.843, 22.9], [4.678, 5.347, 19.671], [8.032, 6.696, 23.324], [9.776, 1.119, 21.513], [6.279, 1.125, 21.51], [8.144, 5.35, 19.75], [4.746, 6.51, 15.958], [10.268, 7.498, 19.005], [10.485, 2.704, 16.497], [9.778, 6.375, 21.506], [9.775, 9.096, 21.319], [4.526, 6.698, 23.32], [6.475, 4.286, 19.068], [8.025, 10.51, 21.806], [6.277, 2.6, 22.891], [4.52, 5.161, 13.972], [2.863, 3.84, 19.018], [9.718, 0.668, 17.794], [2.141, 8.585, 17.378], [2.777, 2.601, 22.89], [1.449, 5.271, 19.582], [2.775, 6.377, 21.506], [3.836, 1.682, 14.039], [1.618, 0.943, 15.086], [6.212, 1.123, 19.21], [8.027, 1.451, 23.326], [9.778, 7.843, 22.9], [1.027, 9.138, 23.276], [6.278, 7.846, 22.902], [4.879, 8.734, 17.97], [8.022, 9.137, 23.277], [10.486, 6.077, 16.879], [3.246, 3.89, 12.349], [5.309, 9.435, 14.099], [7.896, 7.196, 13.254], [1.031, 10.114, 19.609], [5.908, 3.984, 17.197], [6.351, 0.407, 13.82], [2.673, 2.352, 15.353], [9.464, 5.656, 11.634], [1.949, 1.09, 12.341], [7.927, 8.41, 15.916], [2.784, 5.159, 17.299], [4.067, 9.96, 12.652], [3.351, 5.359, 15.455], [3.238, 7.445, 19.307], [2.292, 3.959, 14.756], [8.217, 0.359, 13.825], [6.588, 6.458, 18.311], [9.462, 4.547, 15.22], [5.973, 1.166, 17.268], [2.602, 10.492, 13.708]]}, "run_times": ["melt and quench of 2 cells with the learned potential PET-MAD, 64 runs (164 atoms): 2,962 to 7,570 s each on 4 vCPUs (AMD EPYC).", "r²SCAN relaxation, 128 runs (164 atoms): 256 to 1,338 s each on 16 vCPUs (AMD EPYC, Intel Xeon).", "HSE06 single point, 4 runs (164 atoms): 573 to 1,251 s each on 16 vCPUs (AMD EPYC, Intel Xeon)."]}